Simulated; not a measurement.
{"formula": "K3AcPu2O9", "space_group": "P3m1", "property": "magnetic ground state among collinear orders", "method": {"name": "r²SCAN", "program": "dft", "known_error": "On compounds of Ce, Yb and the actinides in our tests, it told rightly whether a magnet has a net moment or is an antiferromagnet in 29 of 41, and gave moments to 30 of 43 that have no magnetic order."}, "notes": ["The moments are spins alone, and a site's is that within a sphere whose radius is about 0.4 of its atom's shortest bond.", "A label such as Pu1 counts that element's sites, in the structure's order.", "The values with spin–orbit coupling rest on a further run, with no atom moved and the spins started along c. All the others leave it out. A small change in an actinide's spin doesn't show that the coupling matters little.", "A partly filled 5f shell has several states in r²SCAN, and a calculation can end in one that is up to 0.1 eV per atom above the lowest, with another gap and another ranking of the magnetic orders. An order of the 5f electrons can distort a crystal far more here than it really does: in our tests it strained a cubic one by 3.5%.", "The moments on plutonium are the spins alone, without the orbital moment, which opposes the spin and is usually as large or larger. The real moments on plutonium, and their order, may be quite different, or they may vanish.", "The fillings of the 5f orbitals in these states weren't compared, so some of the difference between them may not be a coupling of the spins.", "r²SCAN puts the filled 5f levels of plutonium too high and the empty ones too low, so the real gap may be much wider than r²SCAN's, as it was by 1.5 to 2 eV in our tests of three dioxides.", "With spin–orbit coupling a gap in r²SCAN is usually too narrow, so it needn't be nearer the real one than the gap without."], "caution": "Some of these results are doubtful; see the notes after them.", "values": {"magnetic_order": "ferrimagnetic", "kind_of_order_is_decided_in_this_method": true, "net_moment_μB_per_formula_unit": 2.0, "magnetisation_T": 0.091, "site_moments_μB": {"Pu1": -1.12, "Pu2": 2.73, "O1": 0.07, "O3": -0.07}, "with_spin_orbit": {"sizes_of_spin_moments_μB": {"Pu": {"from": 1.02, "to": 2.53}}, "net_spin_moment_μB_per_formula_unit": 1.87}, "without_it_on_the_same_k_points": {"sizes_of_spin_moments_μB": {"Pu": {"from": 1.12, "to": 2.73}}, "net_spin_moment_μB_per_formula_unit": 2.0}, "list_of_orders_from_another_structure_or_filling": [{"order": "spins opposed in 1/3 of the Pu–Pu pairs at 4.28 Å and 1/3 at 6.38 Å", "energy_meV_per_magnetic_atom": -91}, {"order": "spins opposed in 1/3 of the Pu–Pu pairs at 4.28 Å and 2/3 at 6.38 Å", "energy_meV_per_magnetic_atom": -89}, {"order": "spins opposed in none of the Pu–Pu pairs at 4.28 Å and all at 6.38 Å", "energy_meV_per_magnetic_atom": -0.4}, {"order": "parallel spins", "energy_meV_per_magnetic_atom": 0}, {"order": "spins opposed in all of the Pu–Pu pairs at 4.28 Å and none at 6.38 Å", "energy_meV_per_magnetic_atom": 93}]}, "structure": {"cell": {"a": 6.186, "c": 7.691}, "sites": [["K", "1a", 0, 0, 0], ["K", "1b", "1/3", "2/3", 0.3106], ["K", "1c", "2/3", "1/3", 0.6702], ["Ac", "1a", 0, 0, 0.4935], ["Pu", "1b", "1/3", "2/3", 0.8409], ["Pu", "1c", "2/3", "1/3", 0.1546], ["O", "3d", 0.1829, 0.8171, 0.6922], ["O", "3d", 0.4911, 0.5089, 0.9893], ["O", "3d", 0.8218, 0.1782, 0.305]], "relaxed_in": "r²SCAN", "starting_structure": "a calculated one from the Alexandria database"}, "ground_state": {"method": "r²SCAN", "program": "dft", "energy_above_hull_meV_per_atom": 67}, "notes_on_the_results": {"notes": ["By their coarse meshes of k-points, the list's energies can be several meV off.", "The runs in the list of orders had another structure, spin state or filling of the orbitals than the ground state, so their energies don't measure the coupling of its spins.", "The crystal's relaxation began in space group P-3m1 with 15 atoms in the primitive cell, and didn't keep that symmetry.", "Spins are opposed in all of the Pu1–Pu2 pairs at 4.31 Å and in none of the Pu1–Pu1 pairs at 6.19 Å. The pairs that O bridges at over 140° are Pu–O–Pu at 4.31 Å (180°), all opposed.", "This is the lowest state found from 15 collinear starts. The list's distances and energies, per Pu, are from rougher runs with fewer k-points, on the structure to which parallel spins first relaxed. The order that ends lowest has all at 4.28 Å and all at 6.38 Å opposed. With the two compared states relaxed and with the full k-points, this state lies 45 meV per Pu below parallel spins. The list leaves out further states, from +18.1 up. In the list, the states at −0.4, 0 and +93 are metals.", "This order ends lower than in the list, after a relaxation that shifts atoms by up to 0.11 Å.", "Parallel spins gain 87 meV per Pu on leaving the crystal's symmetry, under which the electrons share a degenerate level's orbitals equally. That comes from filling some of those orbitals rather than others, together with the distortion, and mostly from the filling if the atoms hardly move. The comparison of the orders allows for it.", "Spin–orbit coupling, which the search of orders leaves out, splits an f shell's levels by itself, so the real crystal may gain nothing by distorting."]}}